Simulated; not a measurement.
{"formula": "TlPaCl5", "space_group": "C2/c", "property": "magnetic ground state among collinear orders", "method": {"name": "r²SCAN+rVV10", "program": "dft", "known_error": "On compounds of Ce, Yb and the actinides in our tests, it told rightly whether a magnet has a net moment or is an antiferromagnet in 29 of 41, and gave moments to 30 of 43 that have no magnetic order. Its competing phases and elements may have used any of our builds. Put on one zero, their energies agreed within 0.13 meV per atom in nine of ten, but about one magnetic run in fifty ended in another state."}, "notes": ["The moments are spins alone, and a site's is that within a sphere whose radius is about 0.4 of its atom's shortest bond.", "The values with spin–orbit coupling rest on a further run, with no atom moved and the spins started along c. All the others leave it out.", "Few compounds of Pa have been made, so a missing competing phase is likelier than usual.", "A partly filled 5f shell has several states in r²SCAN, and a calculation can end in one that is up to 0.1 eV per atom above the lowest, with another gap and another ranking of the magnetic orders.", "The moments on protactinium are the spins alone, without the orbital moment, which opposes the spin and is usually as large or larger. The real moments on protactinium, and their order, may be quite different, or they may vanish.", "r²SCAN puts the filled 5f levels of protactinium too high and the empty ones too low, so the real gap may be much wider than r²SCAN's, as it was by 1.5 to 2 eV in our tests of three dioxides.", "With spin–orbit coupling a gap in r²SCAN+rVV10 is usually too narrow, so it needn't be nearer the real one than the gap without."], "caution": "Some of these results are doubtful; see the notes after them.", "structure": {"cell": {"a": 11.471, "b": 7.34, "c": 11.065, "beta": 114.12}, "sites": [["Tl", "4e", 0, 0.5026, 0.25], ["Pa", "4a", 0, 0, 0], ["Cl", "4e", 0, 0.0391, 0.25], ["Cl", "8f", 0.1167, 0.3141, 1.0368], ["Cl", "8f", 0.2118, 0.1728, 0.6241]], "relaxed_in": "r²SCAN+rVV10", "starting_structure": "a calculated one from the Alexandria database"}, "values": {"magnetic_order": "antiferromagnetic", "kind_of_order_is_decided_in_this_method": false, "net_moment_μB_per_formula_unit": 0.0, "site_moments_μB": {"Pa": [0.91, -0.91]}, "with_spin_orbit": {"sizes_of_spin_moments_μB": {"Pa": 0.84}}, "without_it_on_the_same_k_points": {"sizes_of_spin_moments_μB": {"Pa": 0.91}}, "list_of_orders": [{"order": "the ground state's order (spins opposed in all of the Pa–Pa pairs at 5.53 Å and none at 6.81 Å)", "energy_meV_per_magnetic_atom": -0.4}, {"order": "spins opposed in all of the Pa–Pa pairs at 5.53 Å and half at 6.81 Å", "energy_meV_per_magnetic_atom": -0.3}, {"order": "spins opposed in all of the Pa–Pa pairs at 5.53 Å and all at 6.81 Å", "energy_meV_per_magnetic_atom": -0.3}, {"order": "spins opposed in half of the Pa–Pa pairs at 5.53 Å and none at 6.81 Å", "energy_meV_per_magnetic_atom": -0.2}, {"order": "parallel spins", "energy_meV_per_magnetic_atom": 0}]}, "ground_state": {"method": "r²SCAN+rVV10", "program": "dft", "energy_above_hull_meV_per_atom": 59}, "notes_on_the_results": {"notes": ["By their coarse meshes of k-points, the list's energies can be several meV off.", "The lowest orders that were compared lie within 1 meV per magnetic atom of each other, so in this method the crystal would order only below about 10 K, if at all, unless other pairs of spins couple more strongly.", "The crystal's relaxation moved far from the starting structure.", "The magnetic order is undecided, since the lowest states are too close to rank with confidence. One of them has a net moment of 1.0 μB per formula unit, and the values are for another. Spins are opposed in all of the Pa–Pa pairs at 5.53 Å and in none at 6.81 Å. The spins form alternating (001) layers, 5.0 Å apart. The pairs that Cl bridges at over 140° are Pa–Cl–Pa at 5.53 Å (168°), all opposed.", "This is the lowest state found from 13 collinear starts. The list's distances and energies, per Pa, are from rougher runs with fewer k-points, on the structure relaxed from parallel spins. With the full k-points, and relaxed only where that promised a gain, this state lies 0.4 meV per Pa below parallel spins. Relaxing this order promised next to no gain, so its structure is the one to which the parallel start relaxed. The gap depends on the order: in r²SCAN+rVV10 and on the same k-points, another state, with a net moment of 1.0 μB per formula unit, has a gap that is 0.13 eV narrower. The list leaves out further states, from −0.1 up."]}}